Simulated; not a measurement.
{"formula": "CrTiAsO6", "space_group": "P-31c", "property": "refractive index and optical absorption", "method": {"name": "r²SCAN+U by independent particles, moved to HSE06's gap, without excitons, local fields, phonons or spin–orbit coupling", "program": "dft", "known_error": "We have no test on magnets, and in our tests on 54 other crystals with direct gaps over 1.2 eV, it missed the refractive index measured below the gap by 3% on average."}, "notes": ["In a magnet one shift for all transitions is crude, and those within an ion's own shell, which colour many such crystals, are missing.", "The onsets share the error of HSE06's gap. In our tests on 44 magnetic insulators of 3d metals, HSE06 missed the measured gap, mostly an edge of absorption, by 0.7 eV on average, and was usually too wide.", "The remaining notes are on the crystal's structure and ground state.", "In our tests on oxides, the gap in r²SCAN with a U missed measured ones by 0.5 eV on average, and was about as often too wide as too narrow.", "r²SCAN+U can choose the wrong magnetic order, or give one to a crystal that really has none."], "caution": "Some of these results are doubtful; see the notes after them.", "structure": {"cell": {"a": 4.88, "c": 8.569}, "sites": [["Cr", "2b", 0, 0, 0], ["Ti", "2c", "1/3", "2/3", 0.25], ["As", "2d", "2/3", "1/3", 0.25], ["O", "12i", 0.0183, 0.3558, 0.6316]], "relaxed_in": "r²SCAN+U (U = 1 eV on Cr and 1.4 eV on Ti)", "starting_structure": "a calculated one from the Alexandria database"}, "values": {"refractive_index_at_long_wavelengths": 2.21, "electronic_permittivity": 4.88, "refractive_index_at_589_nm": 2.28, "refractive_index_at_589_nm_by_polarisation": {"across c": 2.32, "along c": 2.21}, "birefringence_at_long_wavelengths": 0.107, "birefringence_at_589_nm": 0.111, "abbe_number": 22, "onset_of_direct_absorption_at_1_per_μm_eV": 3.9, "onset_above_band_gap_eV": 0.05, "onset_of_direct_absorption_at_10_per_μm_eV": 4.2, "direct_absorption_at_589_nm_per_μm": 0, "efficiency_of_an_ideal_solar_cell_0.5_μm_thick_by_direct_absorption_percent": 0.1}, "ground_state": {"method": "r²SCAN+U", "program": "dft", "energy_above_hull_meV_per_atom": 84, "magnetic_order": "antiferromagnetic"}, "notes_on_the_results": {"notes": ["Every transition is moved up by 1.25 eV, which makes the least direct gap 3.84 eV, as in HSE06. That is also its band gap.", "The transition across r²SCAN+U's least direct gap is forbidden or nearly so: its Kane energy 2|p|²/m is under 0.01 eV. The first transition at that point whose mean Kane energy is 1 eV or more lies 2.09 eV higher.", "Some polarisation reaches 1 per μm at 3.87 eV, and at 3.96 eV all of them do, a spread of 0.09 eV. By axis, it is first reached at 3.93 eV across c and 3.88 eV along c.", "Up to 11 eV, the mean ε₂, smoothed by 0.1 eV, has peaks of 5.4 at 7.6 eV and 4.9 at 9.2 eV.", "The order of its spins splits polarisations that the given structure makes alike, so the spread of the onsets is unsure, and the birefringence may owe something to that order."]}, "run_times": {"this_property": ["HSE06 single point with band energies (36 atoms, 24 k-points, bands at 6 k-points, spin-polarised): 2.2 min on 16 vCPUs (AMD EPYC).", "r²SCAN+U single point with independent-particle optics (36 atoms, 160 k-points, 281 bands, k·p interpolation between the k-points, spin-polarised): 3.5 min on 16 vCPUs (AMD EPYC).", "r²SCAN+U single point with independent-particle optics (36 atoms, 160 k-points, 1 k-point for the optics, 91 empty bands, spin-polarised): 79 s on 16 vCPUs (AMD EPYC).", "Together these used 1.9 vCPU-hours."]}}